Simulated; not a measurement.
{"formula": "BaCoAs2", "space_group": "Fmm2", "property": "magnetic ground state among collinear orders", "method": {"name": "r²SCAN", "program": "dft", "known_error": "On metals of V to Ni other than oxides and halides in our tests, it told rightly whether a magnet has a net moment or is an antiferromagnet in 82 of 96, made strong magnets' net moments 14% too large on average, and gave moments to 13 of 22 that have no magnetic order. Its competing phases and elements may have used any of our builds. Put on one zero, their energies agreed within 0.13 meV per atom in nine of ten, but about one magnetic run in fifty ended in another state."}, "notes": ["The moments are spins alone, and a site's is that within a sphere whose radius is about 0.4 of its atom's shortest bond.", "r²SCAN puts the magnetic metals Cr, Fe and Co too low in energy beside many of their compounds, so one that has been made can seem unstable, most of all where that element is among its competing phases.", "Plain r²SCAN's moments in the antiferromagnetic metals that we tested were about right where the measured ones are large, but 1 to 2 μB too high where those are about 2 μB or less. Plain r²SCAN also gives moments, small or large, to many metals that have no magnetic order."], "caution": "Some of these results are doubtful; see the notes after them.", "structure": {"cell": {"a": 5.838, "b": 22.782, "c": 5.608}, "sites": [["Ba", "8c", 0, 0.1162, 0], ["Co", "8b", 0.25, 0.25, 0.2484], ["As", "8c", 0, 0.1979, 0.4985], ["As", "8d", 0.2113, 0, 0.2802]], "relaxed_in": "r²SCAN", "starting_structure": "a calculated one from the Alexandria database"}, "values": {"magnetic_order": "antiferromagnetic", "kind_of_order_is_decided_in_this_method": true, "net_moment_μB_per_formula_unit": 0.0, "site_moments_μB": {"Co": [1.22, -1.22]}, "list_of_orders": [{"order": "spins opposed in none of the Co–Co pairs at 2.83 Å, none at 2.90 Å and all at 11.33 Å (0.7 μB on Co)", "energy_meV_per_magnetic_atom": -0.3}, {"order": "spins opposed in none of the Co–Co pairs at 2.83 Å, none at 2.90 Å and half at 11.33 Å (0.7 μB on Co)", "energy_meV_per_magnetic_atom": -0.1}, {"order": "parallel spins (0.7 μB on Co)", "energy_meV_per_magnetic_atom": 0}, {"order": "the ground state's order (spins opposed in all of the Co–Co pairs at 2.83 Å, none at 2.90 Å and none at 11.33 Å)", "energy_meV_per_magnetic_atom": 3.5}]}, "ground_state": {"method": "r²SCAN", "program": "dft", "energy_above_hull_meV_per_atom": 71}, "notes_on_the_results": {"notes": ["By their coarse meshes of k-points, the list's energies can be several meV off.", "Spins are opposed in all of the Co–Co pairs at 2.80 Å and in none at 2.92 Å. The spins form alternating (001) layers, 2.8 Å apart.", "This is the lowest state found from 16 collinear starts. The list's distances and energies, per Co, are from rougher runs with fewer k-points, on the structure relaxed from parallel spins. With the two compared states relaxed and with the full k-points, this state lies 8.4 meV per Co below parallel spins. The order that is lowest in the list has no final run to set against this one, so the pattern of the opposed spins is in doubt. The list leaves out further states, from +5.4 up.", "This order ends lower than in the list, after a relaxation that shifts atoms by up to 0.04 Å."]}}